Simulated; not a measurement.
{"defect": "N in place of O", "place": "1.3 Å from the electrode's outer plane at interface 1", "stack": "amorphous SiO₂ between W(110) electrodes with 1.8 more O per nm²", "series": ["N in place of O, in a stack of amorphous SiO₂ between W(110) electrodes with 1.8 more O per nm², by its depth", "Impurities in place of O at interface 1, in a stack of amorphous SiO₂ between W(110) electrodes with 1.8 more O per nm², by the element", "N in place of O at the interface, for amorphous SiO₂ between electrodes, by the electrode"], "model": "The clean cell has 210 atoms and an area of 114 Å², with sides of 10.4 and 11.0 Å. It repeats the electrode and the oxide with no vacuum, so it's a shorted capacitor with two interfaces, whose outer planes of metal are 19.6 Å apart. The electrode is 5 atomic planes of bcc W(110). It has r²SCAN's lattice. The oxide has 2 O atoms beyond its formula for each interface. The learned potential PET-MAD melted the oxide and cooled it over 19 ps to its bulk's density, with springs that kept the electrode whole, the silica fully bonded and the layers from mixing. r²SCAN took the lowest of 2 such stacks, tried 28 local disturbances on it (none of the last round lowered it by over 0.06 eV), and relaxed its atoms and period. It is one model, and a real interface has many structures. A barrier comes from a straight line through the oxide's inner potentials, extended towards the metal, though in a glass they can bend. ", "method": "Plane-wave PAW DFT, with waves that fade out about a cutoff of 510 eV and end at 561, a shifted 2×2×1 k-mesh and 0.2 eV of Gaussian smearing, extrapolated to none. The meta-GGA r²SCAN relaxed all the atoms. The screened hybrid HSE06, the meta-GGA LAK and the GGA PBEsol are single points on its structures. Each functional's last run had a search for lower electronic states, and a free spin unless a note says otherwise. A hybrid gives the oxide the widest gap of these, and is the least suited to the metal. The learned potential PET-MAD relaxed 15 starts at this site. r²SCAN relaxed 3 of the resulting forms. Before r²SCAN's lowest form was chosen, another learned potential relaxed 64 distortions of the best so far, and r²SCAN relaxed 3 of the new forms that it gave. The lattice is the clean stack's. Every formation energy includes r²SCAN's step to a 4×4×1 mesh, which is +0.00 eV. The oxide's band edges are its bulk's in the same functional, lined up by the potential at its inner atoms. A glass's lie in the tails of its bands. The cell is neutral, so any charge on the defect comes from the electrodes, whose Fermi level sets it. Every value is for this cell's 8.8 × 10¹³ defects per cm², with no correction to a lone defect. Inside the oxide that density favours smaller charges, lowers a positive defect's levels and raises a negative one's. No value has vibrations or temperature.", "known_errors": "Against 10 measured barriers for electrons, in stacks with stoichiometric interfaces, HSE06 was 1.34 eV off on average (42% of their size), mostly too low. That failed our check, as it did no better between like cases than predicting no change. Against 8 measured barriers for electrons, in stacks with oxidised interfaces, HSE06 was 0.80 eV off on average (25% of their size), mostly too low. That failed our check, as it did no better between like cases than predicting no change. A defect's shift of the barrier had the measured sign in 9 of 9 cases in HSE06, as a median over sites, though 7 of those medians were under 0.1 eV. No formation energy or size of a shift was checked. Where this model's barriers differ from a real gate's, a defect inside the oxide can take another charge there, and its energy differs by about its charge times that. In r²SCAN, doubling the cell's area (at one k-point) lowered the formation energies of charged defects inside the oxide by 0.07 to 0.21 eV in HfO₂ (four cases, averaging 3.5% of their mean size) and by 0.4 to 0.5 eV in SiO₂ (three, 23%). It moved two in amorphous Al₂O₃ by −0.1 and +0.7 eV, the second of which had rebuilt the small cell's glass, and two at an interface by up to 0.06 eV. A harder search, from other random starts, agreed within 0.02 eV in 22 of 23 sampled cases, and lowered one O vacancy in a glass by 1.4 eV (23%). Both used only PET-MAD. Further starts from another learned potential lowered 5 of 50 cases by over 0.1 eV, by a median of 0.4 eV (19%) and up to 4.8, and the method says whether this case had those. No search annealed, so a lower form can still be missed, above all in a glass.", "notes": ["In LAK the program warned that some Bader basins are unstable, as they can be in a metal, so those atoms' charges are less sure."], "conventions": "A formation energy exchanges atoms with N₂ molecules and O₂ molecules. Edges and peaks count from the Fermi level, and the near atoms' places from the defect, with z rising through the oxide from interface 1 to 2. The barrier runs from the Fermi level to the oxide's conduction edge. The bands' shift fades towards a far electrode because the two are shorted. The barrier's shift follows that of the bands back to the nearer interface, and a positive one raises the electrode's effective work function. A peak is one in the density of Kohn–Sham states on the oxide's atoms near the defect, between −5 and +2.8 eV, and isn't a charge transition level. An orbital of both spins that lay wholly on those atoms would count as two states.", "the_site_in_the_clean_stack_in_r²SCAN": [{"atom": "O120", "bonds_angstrom": ["Si 1.64", "W 2.18", "W 2.18"], "bader_charge": -1.47}], "formation_energy_eV": {"HSE06": 2.01, "LAK": 2.15, "r²SCAN": 2.05, "PBEsol": 1.84}, "electron_barrier_of_the_clean_interface_eV": {"HSE06": 2.82, "LAK": 2.27, "r²SCAN": 2.51, "PBEsol": 2.14}, "shift_of_that_barrier_eV": {"HSE06": 0.0, "LAK": -0.01, "r²SCAN": -0.01, "PBEsol": -0.01}, "agreement_of_the_functionals": {"formation_energy": "the same sign in all, with a spread of 0.31 eV, or 15% of its mean size", "shift_of_the_barrier": "within 0.02 eV of zero in all, with a spread of 0.01 eV"}, "relaxed_structure": {"r²SCAN": {"bonds_angstrom": {"N211": {"Si142": 1.75, "W74": 2.1, "W73": 2.11, "W69": 2.19}}, "largest_move_of_a_host_atom_angstrom": {"within 5 Å": 0.74, "beyond": 0.68}, "near_atoms_angstrom": {"N211": [0.0, 0.0, 0.0], "Si142": [-0.01, -1.23, 1.24], "W74": [-1.55, -0.51, -1.33], "W73": [1.19, -1.23, -1.24], "W69": [0.84, 1.56, -1.28], "O189": [1.04, -2.32, 0.59], "O139": [0.33, -0.62, 2.69], "O83": [-1.44, -1.93, 1.52], "O109": [2.97, -0.54, 0.2], "W70": [-1.76, 2.29, -0.96], "O138": [-1.93, 2.32, 0.98], "W57": [-0.29, 0.55, -3.44], "O104": [2.57, 0.69, 2.58], "W78": [-1.34, -3.21, -1.34], "Si163": [1.5, 0.03, 3.58], "W68": [3.57, 0.9, -1.33], "Si183": [3.66, 0.37, 1.43]}}}, "other_minima_without_the_electronic_search": {"r²SCAN": [{"eV_higher": 0.26, "bonded_to": "three W and one Si"}, {"eV_higher": 0.48, "bonded_to": "three W"}, {"eV_higher": 0.66, "bonded_to": "three W and one Si"}, {"eV_higher": 0.87, "bonded_to": "four W and one Si"}]}, "electrons": {"HSE06": {"oxide_edges_nearest_the_defect_in_the_clean_stack_eV": {"valence": -4.65, "conduction": 2.82}, "those_edges_as_the_layer_of_defects_shifts_them_eV": {"valence": -4.59, "conduction": 2.88}, "peaks_that_it_adds_in_that_gap": "none found", "bader_electrons_gained_by_the_electrode": -0.39, "bader_charges": {"N211": -1.84, "Si142": 3.29, "W74": 0.34, "W73": 0.74, "W69": 0.33}, "their_changes_from_the_clean_stack": {"Si142": -0.04, "W74": 0.05, "W73": 0.03, "W69": 0.28}, "spin_on_the_near_atoms_muB": 0.0, "shift_of_the_oxide's_bands_eV_by_distance_from_that_interface": {"4 Å": 0.06, "7 Å": -0.02, "10 Å": 0.0, "13 Å": 0.0, "16 Å": 0.0}}, "LAK": {"oxide_edges_nearest_the_defect_in_the_clean_stack_eV": {"valence": -3.95, "conduction": 2.27}, "those_edges_as_the_layer_of_defects_shifts_them_eV": {"valence": -3.9, "conduction": 2.31}, "peaks_that_it_adds_in_that_gap": "none found", "bader_electrons_gained_by_the_electrode": -0.42, "bader_charges": {"N211": -1.9, "Si142": 3.34, "W74": 0.35, "W73": 0.75, "W69": 0.34}, "their_changes_from_the_clean_stack": {"Si142": -0.03, "W74": 0.07, "W73": 0.06, "W69": 0.3}, "spin_on_the_near_atoms_muB": 0.0, "shift_of_the_oxide's_bands_eV_by_distance_from_that_interface": {"4 Å": 0.05, "7 Å": -0.03, "10 Å": 0.0, "13 Å": 0.0, "16 Å": 0.0}}, "r²SCAN": {"oxide_edges_nearest_the_defect_in_the_clean_stack_eV": {"valence": -3.85, "conduction": 2.51}, "those_edges_as_the_layer_of_defects_shifts_them_eV": {"valence": -3.81, "conduction": 2.55}, "peaks_that_it_adds_in_that_gap": "none found", "bader_electrons_gained_by_the_electrode": -0.39, "bader_charges": {"N211": -1.83, "Si142": 3.31, "W74": 0.33, "W73": 0.73, "W69": 0.32}, "their_changes_from_the_clean_stack": {"Si142": -0.03, "W74": 0.05, "W73": 0.03, "W69": 0.29}, "spin_on_the_near_atoms_muB": 0.0, "shift_of_the_oxide's_bands_eV_by_distance_from_that_interface": {"4 Å": 0.05, "7 Å": -0.03, "10 Å": 0.0, "13 Å": 0.0, "16 Å": 0.0}}, "PBEsol": {"oxide_edges_nearest_the_defect_in_the_clean_stack_eV": {"valence": -3.49, "conduction": 2.14}, "those_edges_as_the_layer_of_defects_shifts_them_eV": {"valence": -3.45, "conduction": 2.18}, "peaks_that_it_adds_in_that_gap": "none found", "bader_electrons_gained_by_the_electrode": -0.36, "bader_charges": {"N211": -1.74, "Si142": 3.21, "W74": 0.32, "W73": 0.71, "W69": 0.31}, "their_changes_from_the_clean_stack": {"Si142": -0.04, "W74": 0.05, "W73": 0.02, "W69": 0.28}, "spin_on_the_near_atoms_muB": 0.0, "shift_of_the_oxide's_bands_eV_by_distance_from_that_interface": {"4 Å": 0.04, "7 Å": -0.03, "10 Å": 0.0, "13 Å": 0.0, "16 Å": 0.0}}}, "run_times": ["search of the defect's forms with the learned potential PET-MAD (210 atoms): 153 s on 16 vCPUs (Intel Xeon).", "relaxation with r²SCAN, 8 runs (210 atoms): 64 to 751 s each on 16 vCPUs (AMD EPYC, Intel Xeon).", "single point with r²SCAN, 4 runs (210 atoms): 155 to 415 s each on 32 vCPUs (AMD EPYC).", "relaxations with a learned potential, and not DFT (210 atoms): 12 s on one shared H100.", "single point with HSE06, 2 runs (210 atoms): 126 to 159 s each on one H200.", "single point with LAK, 2 runs (210 atoms): 445 to 1,355 s each on 32 vCPUs (AMD EPYC, Intel Xeon).", "single point with PBEsol, 2 runs (210 atoms): 182 to 529 s each on 32 vCPUs (AMD EPYC, Intel Xeon)."]}